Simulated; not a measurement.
{"material": "amorphous SiO₂/largely crystalline HfO₂ with an oxide layer of 50% Ce and 50% Ga", "family": "dipole layers between amorphous silica and largely crystalline hafnia", "design": {"dopant": "Ce", "codopant": "Ga", "share": 50}, "added_cations_1e14_per_cm2": {"Ce": 3.63, "Ga": 3.63}, "method": "Learned potentials made this structure. NEP89 quenched the two films, and PET-MAD relaxed them, and then, with every mass set to 25 u, melted the middle of the stack at 5000 K, held it at 3200 K for 4.5 ps, cooled it to 1400 K in 9 ps and then to 100 K, and relaxed it. r²SCAN at 500 eV (PAW, Γ point, dipole correction) then relaxed it for up to 12 steps, towards 0.12 eV/Å. Atoms tagged 0 stayed where the potentials put them, and those tagged 2 moved as one body. The undoped stacks' and crystalline oxides' values were calculated beforehand in the DFT code, with the same PAW files. A threshold shift is the vacuum step of a blank, which is the same stack with a layer of HfO₂, less this stack's.", "check_against_measurements": "This method missed its check: for six elements, differences between mean shifts were 0.32 V off, where 0.25 was allowed and predicting no change gives 0.44. That supports a large change's direction, and not its size. The other quantities are unchecked. No measured shift was compared for Ce. No measured shift was compared for Ga.", "limits": "There is no silicon channel, gate metal or fixed charge, and the layer was put at the interface by hand. The potentials have no explicit long-range electrostatics. PET-MAD's energies favour large dipoles more than r²SCAN's do, so it probably exaggerates differences between layers. The slab's free faces can set its gap. The melt's height is fixed by an assumed volume for each oxide, which the added thickness mostly repeats.", "note": "This is one small glass. Its step scatters from glass to glass by 0.6 to 1.2 V, depending on the layer, so only the mean of many is a prediction. A state's shares are as the DFT code divides it among the atoms, and another division would give other shares.", "zero_of_the_shifts": "The blank only adds HfO₂ to HfO₂, which should shift nothing, yet its vacuum step lies 0.26 ± 0.05 V from that of the stack with no layer, for an unknown cause. So the zero of these shifts is unsure by about that much, and those from the blank were mostly more negative than the measured ones. This layer's mean shift is negative from the blank and positive from the stack with no layer, so the calculation doesn't show which way it moves a threshold.", "threshold_shift_of_all_cells_V": {"mean": -0.253, "standard_error": 0.059, "cells": 126, "mean_from_the_stack_with_no_layer": 0.024}, "r2SCAN": {"vacuum_step_hafnia_less_silica_eV": -1.644, "slab_gap_eV": 1.454, "highest_filled_state_shares": {"O": 0.94, "Si": 0.0, "Hf": 0.01, "Ga": 0.04, "Ce": 0.01}, "lowest_empty_state_shares": {"O": 0.03, "Si": 0.0, "Hf": 0.0, "Ga": 0.0, "Ce": 0.97}, "threshold_shift_V": -0.262, "largest_force_left_eV_per_angstrom": 0.119, "dopants": {"Ce": {"effective_coordination_number": 4.67, "oxygen_bond_angstrom": 2.212, "share_of_its_oxygens_on_Si": 0.35, "share_of_its_oxygens_on_Hf": 0.59}, "Ga": {"effective_coordination_number": 3.64, "oxygen_bond_angstrom": 1.827, "share_of_its_oxygens_on_Si": 0.43, "share_of_its_oxygens_on_Hf": 0.5}}, "Si_O_Si_bridges": 40, "oxygens_on_one_Si": 16, "O_O_bonds": 0}, "structure_from_the_learned_potentials": {"cell_angstrom": [10.5, 10.5, 29.0], "elements": "O O O O O Si O Si O O O O Si O Si O Si O Si O O O O Si O Si Si Si O Si O O O Si O Si Si O Si Si O O Si O O Si O Si O O O O O O O Si Si O O O O Si O O O O O O Si O O Si O Hf O O O O Hf Hf O O Hf O O Hf O O Hf O Hf O O O O O Hf O Hf O O O O O O O Hf O O O Hf Hf Hf O O Hf O Hf Hf O O O Hf Hf Hf O O O O O O Hf Hf Hf O O Hf O O O O O O Hf O O Ga O O Ce Ce O Ce O O Ga O O Ga O O Ce O Ga O O", "tags": "0001011101010110011000000001011011100000001011011100110001011111101111011222212112112211212122221211222212212112211212122211112221121112111112121111111111111111111111", "positions_angstrom": [[1.98, 3.914, 7.874], [7.871, 2.614, 7.992], [5.545, 5.747, 6.496], [4.652, 7.324, 9.829], [4.013, 0.08, 5.916], [0.806, 1.549, 11.666], [8.559, 3.78, 10.478], [1.468, 6.061, 11.205], [9.98, 6.447, 5.114], [7.709, 10.136, 12.294], [4.756, 4.007, 8.264], [4.754, 0.944, 11.871], [0.583, 4.335, 8.604], [5.923, 9.505, 10.327], [4.858, 0.237, 10.381], [0.914, 9.46, 8.854], [7.845, 2.907, 6.377], [10.256, 0.414, 12.205], [2.015, 0.033, 9.4], [8.814, 4.104, 5.856], [8.344, 1.584, 5.542], [6.611, 7.559, 8.173], [1.002, 4.284, 5.46], [5.262, 9.753, 6.532], [1.362, 9.98, 6.34], [8.335, 0.04, 6.064], [10.143, 5.045, 5.955], [8.667, 0.769, 11.778], [5.351, 8.254, 5.909], [3.153, 2.986, 16.871], [2.214, 1.41, 12.469], [2.798, 0.661, 8.168], [5.849, 3.634, 10.687], [0.522, 8.169, 15.862], [0.163, 3.0, 11.818], [9.176, 7.733, 5.753], [5.084, 4.227, 6.694], [10.095, 8.07, 7.049], [2.203, 3.553, 6.286], [0.196, 9.522, 7.405], [6.27, 3.27, 6.126], [4.989, 9.603, 8.119], [3.603, 2.141, 11.962], [9.394, 0.018, 7.319], [8.672, 1.189, 10.175], [4.823, 3.05, 9.615], [2.123, 1.965, 5.981], [4.323, 6.775, 11.347], [1.478, 9.39, 16.348], [5.209, 1.456, 9.343], [6.756, 10.362, 6.403], [8.835, 9.25, 5.135], [5.543, 6.052, 12.087], [3.927, 8.019, 12.309], [10.26, 2.956, 8.776], [2.582, 0.539, 6.568], [6.294, 7.138, 6.626], [3.278, 10.081, 10.346], [7.734, 7.048, 5.945], [4.361, 3.228, 15.837], [6.44, 3.792, 13.899], [9.108, 3.513, 11.992], [8.324, 2.17, 12.548], [3.08, 5.741, 11.167], [1.15, 1.143, 10.157], [10.331, 5.324, 7.557], [3.403, 2.808, 10.48], [0.843, 5.243, 9.922], [8.78, 2.608, 9.342], [4.153, 3.17, 13.042], [3.7, 4.014, 5.878], [5.585, 8.429, 9.128], [3.842, 2.32, 18.222], [1.818, 7.397, 22.358], [5.316, 0.714, 23.886], [0.068, 1.028, 22.059], [5.314, 3.521, 23.824], [2.069, 1.9, 16.422], [8.819, 2.147, 22.353], [5.348, 0.928, 18.56], [7.596, 2.235, 15.66], [1.816, 0.714, 23.881], [3.502, 3.586, 19.783], [5.519, 8.687, 17.994], [5.319, 8.774, 23.832], [5.319, 7.398, 22.362], [8.868, 7.524, 12.919], [1.836, 2.36, 20.261], [3.569, 10.063, 23.457], [0.391, 10.066, 19.087], [0.069, 10.065, 23.455], [8.882, 4.606, 13.127], [3.567, 1.029, 22.066], [8.818, 5.962, 23.883], [5.313, 5.961, 23.885], [7.072, 8.806, 21.88], [8.029, 9.52, 16.627], [0.067, 6.281, 22.064], [8.612, 2.108, 17.615], [5.379, 10.101, 20.084], [1.816, 5.961, 23.879], [3.567, 6.281, 22.063], [1.814, 3.522, 23.818], [7.067, 6.282, 22.07], [10.339, 5.296, 18.764], [3.561, 3.551, 21.868], [0.065, 4.81, 23.448], [5.035, 4.821, 19.281], [0.067, 8.802, 21.877], [8.99, 3.912, 16.905], [1.776, 6.119, 18.497], [3.564, 4.811, 23.449], [5.316, 2.147, 22.356], [9.514, 5.754, 15.303], [7.911, 7.822, 17.745], [7.069, 10.064, 23.461], [5.254, 2.374, 20.288], [1.816, 2.146, 22.35], [6.979, 8.778, 19.619], [1.821, 8.772, 23.827], [8.816, 3.523, 23.822], [0.062, 3.552, 21.865], [8.064, 4.238, 15.032], [3.81, 8.72, 19.62], [0.223, 3.55, 19.766], [8.844, 7.942, 20.226], [7.066, 3.555, 21.87], [7.068, 1.032, 22.072], [8.819, 8.774, 23.835], [8.75, 2.861, 19.991], [3.319, 10.204, 18.339], [7.066, 4.812, 23.454], [6.824, 3.844, 19.752], [1.005, 0.534, 17.519], [3.403, 7.262, 18.202], [8.822, 0.715, 23.883], [9.0, 5.972, 17.336], [1.698, 7.678, 20.084], [7.556, 5.408, 18.786], [5.44, 7.511, 20.22], [0.079, 2.254, 18.255], [3.576, 8.805, 21.876], [1.027, 7.654, 14.406], [8.819, 7.4, 22.363], [7.445, 0.013, 18.423], [6.706, 2.536, 18.238], [10.085, 6.389, 13.633], [6.966, 9.45, 14.953], [0.776, 5.556, 12.553], [2.206, 9.014, 12.784], [5.617, 6.348, 17.567], [1.375, 7.716, 11.277], [4.03, 9.129, 16.227], [2.611, 4.39, 17.595], [0.484, 7.087, 17.127], [5.54, 4.292, 12.366], [3.394, 9.83, 14.301], [9.484, 8.599, 15.653], [0.045, 8.632, 20.012], [1.96, 4.91, 20.078], [9.524, 0.483, 16.748], [5.644, 1.898, 14.767], [5.291, 0.589, 16.511], [7.909, 8.826, 13.532], [4.725, 7.218, 15.88], [7.096, 5.568, 16.177]]}, "structure_after_r2SCAN": {"cell_angstrom": [10.5, 10.5, 29.0], "elements": "O O O O O Si O Si O O O O Si O Si O Si O Si O O O O Si O Si Si Si O Si O O O Si O Si Si O Si Si O O Si O O Si O Si O O O O O O O Si Si O O O O Si O O O O O O Si O O Si O Hf O O O O Hf Hf O O Hf O O Hf O O Hf O Hf O O O O O Hf O Hf O O O O O O O Hf O O O Hf Hf Hf O O Hf O Hf Hf O O O Hf Hf Hf O O O O O O Hf Hf Hf O O Hf O O O O O O Hf O O Ga O O Ce Ce O Ce O O Ga O O Ga O O Ce O Ga O O", "tags": "0001011101010110011000000001011011100000001011011100110001011111101111011222212112112211212122221211222212212112211212122211112221121112111112121111111111111111111111", "positions_angstrom": [[1.98, 3.914, 7.874], [7.871, 2.614, 7.992], [5.545, 5.747, 6.496], [4.596, 7.361, 9.768], [4.013, 0.08, 5.916], [0.802, 1.585, 11.658], [8.535, 3.784, 10.465], [1.473, 6.063, 11.192], [9.98, 6.447, 5.114], [7.75, 10.092, 12.21], [4.756, 4.007, 8.264], [4.733, 0.981, 11.854], [0.583, 4.335, 8.604], [5.913, 9.509, 10.328], [4.85, 0.243, 10.378], [0.914, 9.46, 8.854], [7.845, 2.907, 6.377], [10.267, 0.44, 12.201], [2.01, 0.037, 9.393], [8.814, 4.104, 5.856], [8.344, 1.584, 5.542], [6.611, 7.559, 8.173], [1.002, 4.284, 5.46], [5.262, 9.753, 6.532], [1.362, 9.98, 6.34], [8.335, 0.04, 6.064], [10.143, 5.045, 5.955], [8.679, 0.763, 11.744], [5.351, 8.254, 5.909], [3.07, 3.263, 16.738], [2.208, 1.483, 12.463], [2.798, 0.661, 8.168], [5.846, 3.643, 10.671], [0.447, 8.403, 15.746], [0.133, 3.019, 11.799], [9.176, 7.733, 5.753], [5.084, 4.227, 6.694], [10.095, 8.07, 7.049], [2.203, 3.553, 6.286], [0.196, 9.522, 7.405], [6.27, 3.27, 6.126], [4.989, 9.603, 8.119], [3.591, 2.188, 11.923], [9.394, 0.018, 7.319], [8.686, 1.19, 10.149], [4.823, 3.054, 9.599], [2.123, 1.965, 5.981], [4.3, 6.835, 11.293], [1.392, 9.641, 16.202], [5.202, 1.457, 9.337], [6.756, 10.362, 6.403], [8.835, 9.25, 5.135], [5.554, 6.144, 12.004], [3.903, 8.088, 12.241], [10.26, 2.956, 8.776], [2.582, 0.539, 6.568], [6.294, 7.138, 6.626], [3.269, 10.089, 10.345], [7.734, 7.048, 5.945], [4.312, 3.49, 15.741], [6.421, 3.955, 13.842], [9.073, 3.508, 11.98], [8.292, 2.155, 12.52], [3.086, 5.765, 11.151], [1.156, 1.146, 10.162], [10.331, 5.324, 7.557], [3.392, 2.84, 10.442], [0.841, 5.225, 9.932], [8.779, 2.616, 9.335], [4.148, 3.242, 12.98], [3.7, 4.014, 5.878], [5.588, 8.439, 9.116], [3.739, 2.582, 18.094], [1.737, 7.693, 22.23], [5.235, 1.01, 23.758], [-0.013, 1.324, 21.931], [5.234, 3.818, 23.695], [1.997, 2.174, 16.265], [8.738, 2.443, 22.225], [5.252, 1.202, 18.437], [7.552, 2.396, 15.599], [1.735, 1.011, 23.753], [3.421, 3.858, 19.661], [5.484, 8.881, 17.825], [5.238, 9.071, 23.704], [5.238, 7.694, 22.234], [8.834, 7.501, 12.906], [1.762, 2.634, 20.132], [3.488, 10.359, 23.329], [0.346, 10.344, 18.963], [-0.011, 10.361, 23.327], [8.898, 4.616, 13.105], [3.486, 1.325, 21.937], [8.737, 6.258, 23.755], [5.232, 6.257, 23.757], [6.991, 9.102, 21.752], [7.967, 9.738, 16.492], [-0.013, 6.577, 21.935], [8.528, 2.278, 17.552], [5.299, 10.356, 19.925], [1.735, 6.257, 23.751], [3.486, 6.578, 21.935], [1.733, 3.818, 23.69], [6.986, 6.578, 21.942], [10.263, 5.554, 18.669], [3.48, 3.847, 21.74], [-0.016, 5.107, 23.32], [4.956, 5.074, 19.144], [-0.014, 9.098, 21.749], [8.849, 4.121, 16.906], [1.696, 6.382, 18.377], [3.483, 5.107, 23.321], [5.236, 2.443, 22.228], [9.563, 5.85, 15.273], [7.893, 8.08, 17.638], [6.988, 10.36, 23.333], [5.162, 2.642, 20.162], [1.736, 2.442, 22.222], [6.906, 9.034, 19.48], [1.74, 9.069, 23.699], [8.735, 3.819, 23.694], [-0.018, 3.848, 21.737], [8.042, 4.409, 14.998], [3.718, 8.973, 19.503], [0.138, 3.8, 19.637], [8.773, 8.23, 20.104], [6.985, 3.852, 21.742], [6.987, 1.328, 21.944], [8.738, 9.07, 23.707], [8.666, 3.101, 19.878], [3.256, 10.449, 18.206], [6.985, 5.108, 23.326], [6.741, 4.102, 19.625], [0.943, 0.794, 17.377], [3.316, 7.533, 18.076], [8.742, 1.012, 23.754], [8.935, 6.211, 17.243], [1.636, 7.968, 19.967], [7.452, 5.684, 18.676], [5.36, 7.786, 20.091], [0.007, 2.491, 18.135], [3.495, 9.101, 21.748], [1.008, 7.789, 14.35], [8.738, 7.697, 22.235], [7.369, 0.274, 18.276], [6.613, 2.79, 18.126], [10.119, 6.43, 13.593], [6.896, 9.558, 14.848], [0.837, 5.574, 12.576], [2.171, 9.059, 12.689], [5.55, 6.573, 17.424], [1.344, 7.713, 11.23], [3.932, 9.329, 16.119], [2.525, 4.666, 17.454], [0.38, 7.381, 17.051], [5.525, 4.393, 12.294], [3.364, 9.953, 14.197], [9.411, 8.82, 15.465], [-0.026, 8.911, 19.882], [1.891, 5.188, 19.951], [9.478, 0.688, 16.631], [5.587, 2.104, 14.694], [5.212, 0.797, 16.39], [7.915, 8.843, 13.512], [4.603, 7.389, 15.759], [7.09, 5.838, 16.032]]}, "run_times": ["melt and quench of 2 cells with the learned potential PET-MAD, 64 runs (166 atoms): 2,570 to 5,156 s each on 4 vCPUs (AMD EPYC, Intel Xeon).", "r²SCAN relaxation, 128 runs (166 atoms): 388 to 4,850 s each on 16 vCPUs (AMD EPYC, Intel Xeon).", "HSE06 single point, 4 runs (166 atoms): 879 to 1,239 s each on 16 vCPUs (AMD EPYC, Intel Xeon)."]}